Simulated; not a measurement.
{"formula": "Y2Pd4Ga3Al", "space_group": "P-4m2", "property": "relaxed structure and formation energy", "method": {"name": "r²SCAN", "program": "dft", "known_error": "On alloys and other crystals with few anions or none in our tests, it missed measured formation enthalpies by 0.05 eV per atom and volumes by 1.5% on average. Its competing phases and elements may have used any of our builds. Put on one zero, their energies agreed within 0.13 meV per atom in nine of ten, but about one magnetic run in fifty ended in another state."}, "notes": ["The hull is built from a list of measured and predicted phases of these elements, in the same method. Most of those were relaxed by a learned potential and then loosely by DFT, which in a few left the potential's cell as it was.", "In our tests the cohesive energies of 22 transition metals missed by 0.4 eV per atom on average, and a compound carries its elements' errors in proportion.", "The states at the Fermi level are averaged over about 0.1 eV.", "A label such as Pd1 counts that element's sites, in the structure's order.", "Our list of phases has no other structure of this formula, so none was compared."], "structure": {"cell": {"a": 4.085, "c": 10.925}, "sites": [["Y", "2g", 0, 0.5, 0.2541], ["Pd", "1a", 0, 0, 0], ["Pd", "1b", 0.5, 0.5, 0], ["Pd", "2g", 0, 0.5, 0.639], ["Ga", "1c", 0.5, 0.5, 0.5], ["Ga", "2g", 0, 0.5, 0.8654], ["Al", "1d", 0, 0, 0.5]], "relaxed_in": "r²SCAN", "before_relaxation": {"source": "a calculated one from the Alexandria database", "space_group": "P-4m2", "cell": {"a": 4.068, "c": 11.239}, "sites": [["Y", "2g", 0, 0.5, 0.2503], ["Pd", "1a", 0, 0, 0], ["Pd", "1b", 0.5, 0.5, 0], ["Pd", "2g", 0, 0.5, 0.6411], ["Ga", "1c", 0.5, 0.5, 0.5], ["Ga", "2g", 0, 0.5, 0.8644], ["Al", "1d", 0, 0, 0.5]]}}, "values": {"formation_energy_eV_per_atom": -0.858, "energy_above_hull_meV_per_atom": 39, "cohesive_energy_eV_per_atom": 4.53, "band_gap_eV": 0.0, "states_at_fermi_level_per_eV_per_atom": 0.59, "unenhanced_sommerfeld_coefficient_mJ_per_K2_per_mol_of_atoms": 1.39, "density_g_per_cm3": 7.65, "volume_Å3_per_atom": 18.23, "magnetic_order": "none", "dimensions_of_bonding": 3, "is_polar": false, "nearest_neighbours_Å": {"Pd–Ga": 2.47, "Pd–Al": 2.55, "Y–Pd": 3.12}, "neighbours": {"Y": "8 Pd (4 at 3.12 and 4 at 3.45 Å), 6 Ga (4 at 3.17 and 2 at 3.37 Å) and 2 Al at 3.37 Å", "Pd1 and Pd2": "4 Ga at 2.52 Å, 4 Pd at 2.89 Å and 4 Y at 3.45 Å [distorted cuboctahedron]", "Pd3": "3 Ga (1 at 2.47 and 2 at 2.55 Å), 2 Al at 2.55 Å and 4 Y at 3.12 Å", "Ga1": "4 Pd at 2.55 Å, 4 Al at 2.89 Å and 4 Y at 3.37 Å [distorted cuboctahedron]", "Ga2": "5 Pd (1 at 2.47 and 4 at 2.52 Å) and 4 Y at 3.17 Å", "Al": "4 Pd at 2.55 Å, 4 Ga at 2.89 Å and 4 Y at 3.37 Å [distorted cuboctahedron]"}, "lowest_mixture_of_other_formulas": [{"formula": "YPdGa2", "space_group": "Cmcm", "share_of_atoms": 0.6, "formation_energy_eV_per_atom": -0.857, "structure_is_from": "the Materials Project"}, {"formula": "YPd5Al2", "space_group": "I4/mmm", "share_of_atoms": 0.4, "formation_energy_eV_per_atom": -0.957, "structure_is_from": "the Materials Project"}], "energy_above_that_mixture_meV_per_atom": 39}, "notes_on_the_results": {"notes": ["DFT reaches this structure both by itself and after a learned potential has taken the relaxation's first steps. No distortion of lower symmetry was looked for, except any that an order of spins or orbitals brings, so the crystal may be unstable against one.", "The formation energy is relative to hcp Y (ferromagnetic in r²SCAN, unlike the real metal; the moments lower that metal by about 40 meV per Y atom), fcc Pd (ferromagnetic in r²SCAN, unlike the real metal; the moments lower that metal by about 10 meV per Pd atom), α-Ga and fcc Al.", "No lower state came from starting with parallel or opposed spins."]}, "run_times": {"relaxation_and_ground_state": ["The learned potential PET-MAD, first guess at the structure, which DFT may not use (10 atoms): 8 s on 4 vCPUs (AMD EPYC).", "r²SCAN single point, 9 runs (10 atoms): from 10 s (216 k-points, light settings) to 26 s (486 k-points) on 4 vCPUs, summing to 2.6 min.", "r²SCAN single point, 4 runs (20 atoms, spin-polarised, light settings): from 14 s (108 k-points) to 21 s (98 k-points) on 16 vCPUs (AMD EPYC), summing to 72 s.", "r²SCAN relaxation, 4 runs (10 atoms): from 12 s (100 k-points, 2 steps) to 49 s (196 k-points, 11 steps) on 4 vCPUs (AMD EPYC), summing to 2.2 min.", "r²SCAN single point with band energies (10 atoms, 256 k-points, bands at 126 k-points): 12 s on 16 vCPUs (AMD EPYC).", "Together these used 42 vCPU-minutes."]}}